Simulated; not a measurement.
{"fragment": "CH3", "formula": "CH3", "covered_by": "CH3*, 8 in the cell, or 6.5 a nm²", "face": "tetragonal MoSi₂(112)", "about": "Part of a network of reactions for the thermal atomic layer deposition of MoSi2 on itself. The slab was cut from the crystal at rev-vdW-DF2's lattice (a = 3.215, c = 7.867 Å), and is 8.3 Å thick, with its lowest 57% of atoms held and Si outermost. In rev-vdW-DF2 it had the lowest surface energy of 19 endings of 9 low-index faces that aren't polar, each in its smallest cell, at chemical potentials midway between those of the film's equilibria with its two neighbouring solids. In rev-vdW-DF2's tests of this slab with Cl, CO and an adatom, a finer k-mesh than the energies' moved an energy of adsorption by up to 0.02 eV (1.8%), a wider cell (where the site was the same) by 0.03 eV (2.3%), and more held layers by 0.09 eV (7.4%), where the percentages are of those energies' mean size. Its outer atoms shift off their symmetric places, in patterns that lie within 0.02 eV a cell of one another. The film is taken to be this form of the crystal, though it may grow in another, or be amorphous.", "method": "Plane-wave PAW DFT in our DFT code. rev-vdW-DF2 made the structures and vibrations, from starts that learned potentials proposed, and r²SCAN+rVV10, optB88-vdW and RPBE are single points on those structures. optB88-vdW is close kin to rev-vdW-DF2, so their agreement shows little. RPBE has no dispersion, so it binds large fragments too weakly, to the slab and to each other. A star marks what is adsorbed. Energies are electronic, with no zero-point energy unless they say so. PET-MAD ran with D3 dispersion. The slab is Mo24Si60, with its lowest 48 atoms held, in a cell of 1.24 nm² by 25 Å, with a dipole correction. Its k-mesh is 2×2 shifted for structures and 3×3 for energies, which are extrapolated from a Gaussian smearing of 0.2 eV. Each energy had a search for lower electronic states. rev-vdW-DF2's also tested for a magnet, and the other methods have spin only where it found one. In a bond or a structure the slab's atoms are marked (s) and the layer's (l), and z is from the slab's highest atom under the layer alone. Atoms count as bonded within 1.22 times the sum of their covalent radii plus 0.1 Å, and hollows of different stacking aren't told apart. Wavenumbers are with the slab held still, so by the reduced mass the stretch of a bond to one of its atoms is too low, by up to about half where that atom is much the lighter. The layer is held still too, so the stretch of a heavy atom's bond to one of its light atoms can be several times too low. The layer's copies are spectators, and whatever the equation names is added to them. Every structure has that same count, which stay whole on the slab but are arranged anew, and its energy is taken against the layer alone, as its own search arranged it, which needn't be the lowest way. What is added can squeeze the spectators into the rest of a small cell, which can cost more than on a wide face at this coverage. Only a metal atom that is added, bare or in a complex, may bond to spectators, and not if one of its ligands is their like. Any other bond to one counts as another species, and so as another step. Whether such a layer would form, or last at a process's temperature, isn't tested here.", "the_layer_alone_in_rev-vdW-DF2": {"copies_by_their_bonds": {"C to 1 Si": 7, "C to 1 Mo and 1 Si; H to 1 Mo": 1}, "it_rebuilds_the_face": "It moves atoms of the slab by up to about 1.2 Å."}, "known_errors": ["Against 9 binding energies of H, O and small molecules on Ru, Rh and Ir, derived from measurements, the mean absolute error was 0.33 eV (29% of the mean size) in rev-vdW-DF2, 0.49 (43%) in r²SCAN+rVV10, 0.33 (29%) in optB88-vdW and 0.29 (25%) in RPBE. In rev-vdW-DF2, all of them were too strong. RPBE's error is mostly that of NH₃ and two alkanes, which it binds too weakly or not at all. In rev-vdW-DF2, 7 differences between them of over 0.2 eV (0.61 on average) were 25% off, and 100% had the right sign. So rev-vdW-DF2 missed our pass mark (0.2 eV and 25%, with differences under 50% off and 85% right in sign). Trends between faces are barely tested. No measured case had a halogen, a precursor or a large ligand, or was on Mo or a compound.", "That check is of clean faces. Among spectators only two values were checked, water's binding among O on Ru and CO's barrier to burning among O on Rh (with 0.44 of a layer, against the measured 0.5), and the mean absolute error was 0.18 eV (20% of the mean size) in rev-vdW-DF2, 0.33 (37%) in r²SCAN+rVV10, 0.18 (21%) in optB88-vdW and 0.27 (30%) in RPBE. These are too few for a pass.", "A lower arrangement may exist. A fragment that is no step's reactant has seldom had such a start.", "Of 161 random states and tops on covered faces, a search twice as long from another seed found one lower by over 0.1 eV for 29 (18%), by 1.12 eV at most, and only a higher one for 25. It found one for 1 of the 2 that had none.", "In 14 random cases with no spin in the narrower cells, VASP's r²SCAN+rVV10 gave the saddles' heights over their two ends within 0.008 eV of this program's on average (1.0% of their mean size), and 0.04 eV at worst."], "search": "The learned potential PET-MAD relaxed 124 starts, and then 64 changes to the lowest. Some were set aside, as a spectator broke up (8 starts); a spectator rose out of contact with the slab (5 starts); one of the slab's atoms left its site (4 starts). Another learned potential relaxed the lowest again. DFT relaxed 5 of the proposed structures.", "reaction": "CH3(g) → CH3*", "its_energy_eV": {"covered": {"rev-vdW-DF2": -1.41, "optB88-vdW": -1.46, "RPBE": -0.6, "signs": "agree"}, "clean": {"rev-vdW-DF2": -2.84, "r²SCAN+rVV10": -2.8, "optB88-vdW": -2.82, "RPBE": -2.48}}, "rise_from_the_clean_face_eV": {"rev-vdW-DF2": 1.43, "optB88-vdW": 1.36, "RPBE": 1.89, "signs": "agree"}, "in_rev-vdW-DF2": {"bonded": "C to 1 Si", "bonded_on_the_clean_face": "C to 1 Si", "bonds_to_the_slab_Å": {"C1–Si(s)": [1.92]}, "own_bonds_Å": {"C1–H2": 1.1, "C1–H3": 1.1, "C1–H4": 1.1}, "bader_charge_e": -0.64, "bader_charges_e": {"C1": -0.67, "H2": 0.01, "H3": 0.01, "H4": 0.01}, "work_function_eV": {"the_layer_alone": 4.03, "with_it": 4.11}, "to_the_nearest_spectators_Å": ["H3–H(l) 2.45", "H4–H(l) 2.63", "C1–H(l) 2.64"], "structure_Å": "C1 0.00 0.00 1.71; H2 0.39 -0.94 2.13; H3 0.56 0.84 2.14; H4 -1.06 0.09 2.01; Si(s) 0.13 0.01 -0.21; H(l) 2.32 2.54 1.93; H(l) -2.24 -2.23 1.67; H(l) 2.55 -0.67 1.53"}, "notes_on_the_results": {"doubts": ["CH3*, with the layer, moves an atom of the slab by about 0.78 Å, so it doesn't simply lie on the face as that was cut."]}, "run_times": ["a search for a fragment's layers with the learned potential PET-MAD (156 atoms): 6,639 s on 16 vCPUs (AMD EPYC).", "anneals by molecular dynamics, and relaxations with a learned potential, and not DFT (116 atoms): 93 s on one shared H100.", "relaxations with a learned potential, and not DFT, 2 runs (116 to 120 atoms): 1 s each on one shared H100.", "rev-vdW-DF2 relaxation of a slab in our DFT code, 10 runs (116 to 120 atoms): 95 to 315 s each on 16 vCPUs (AMD EPYC, Intel Xeon).", "rev-vdW-DF2 single point on a slab in our DFT code, with a search for lower electronic states, 4 runs (116 to 120 atoms): 53 to 697 s each on 16 vCPUs (AMD EPYC, Intel Xeon).", "a search for a fragment's poses with the learned potential PET-MAD (88 atoms): 159 s on 16 vCPUs (AMD EPYC).", "a search for a fragment's poses among spectators with the learned potential PET-MAD (120 atoms): 826 s on 16 vCPUs (AMD EPYC).", "r²SCAN+rVV10 single point on a slab in our DFT code, with a search for lower electronic states, 2 runs (116 to 120 atoms): 127 to 146 s each on 16 vCPUs (AMD EPYC).", "optB88-vdW single point on a slab in our DFT code, with a search for lower electronic states, 2 runs (116 to 120 atoms): 61 to 69 s each on 16 vCPUs (AMD EPYC, Intel Xeon).", "RPBE single point on a slab in our DFT code, with a search for lower electronic states, 2 runs (116 to 120 atoms): 34 to 39 s each on 16 vCPUs (AMD EPYC).", "rev-vdW-DF2 force constants of an adsorbate by finite differences in our DFT code (120 atoms): 322 s on 16 vCPUs (AMD EPYC)."]}